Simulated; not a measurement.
{"series": "The ions of W(CO)2L (L neutral), in the gas", "what_changes": "the ligand L", "about": "These values are gathered from the members' own records, and the series may have further members that aren't given here. A pair of members is compared in the methods that have both. The methods disagree on it if two put it in opposite orders, each by more than any stated margin, and it's otherwise too close to tell if one is within that margin. Signs are counted likewise. A percentage is null where the mean size is within the margin. Agreement between methods doesn't show that they're right.", "quantities": [{"quantity": "the vertical ionisation energy, in eV", "methods_and_checks": ["Single points in PySCF, in a triple-zeta basis with diffuse functions (quadruple zeta for CCSD(T)), on ωB97X-D3(BJ) structures, with a shared spin–orbit shift and, unless the value is vertical, zero-point energy. A member may never have been made. The check that follows covers only the members that are marked as within it. On 24 measured vertical ionisation energies of transition metals' compounds (d⁰ and d¹⁰ halides and oxides, metallocenes and two carbonyls), ωB97M-V is off by a mean of 0.22 eV (2.3%), which passes the limit of 5% that was set beforehand, as do its trends."], "members": [{"member": "W(C6H6)(CO)2 (L = C6H6, benzene)", "ωB97M-V": 6.82, "PBE0-D3(BJ)": 7.0, "r²SCAN-D4": 7.07, "B2GP-PLYP-D3(BJ)": 7.15}, {"member": "W(CO)3 (L = CO, carbonyl)", "ωB97M-V": 7.93, "PBE0-D3(BJ)": 8.17, "r²SCAN-D4": 8.2, "B2GP-PLYP-D3(BJ)": 8.28, "CCSD(T)": 8.19}, {"member": "W(CO)2(NO) (L = NO, nitrosyl)", "note": "In the reference determinant of B2GP-PLYP-D3(BJ), W(CO)2(NO) is a mixture of spins (⟨S²⟩ is 0.92, against 0.75 for a pure doublet), which makes B2GP-PLYP-D3(BJ) less sure.", "ωB97M-V": 7.21, "PBE0-D3(BJ)": 7.37, "r²SCAN-D4": 7.36, "B2GP-PLYP-D3(BJ)": 6.96, "CCSD(T)": 7.14}, {"member": "W(CO)2(N2) (L = N2, dinitrogen)", "ωB97M-V": 7.47, "PBE0-D3(BJ)": 7.76, "r²SCAN-D4": 7.83, "B2GP-PLYP-D3(BJ)": 7.89, "CCSD(T)": 7.75}, {"member": "W(CO)2(PH3) (L = PH3, phosphine)", "ωB97M-V": 7.12, "PBE0-D3(BJ)": 7.28, "r²SCAN-D4": 7.29, "B2GP-PLYP-D3(BJ)": 7.43, "CCSD(T)": 7.39}, {"member": "W(CO)2(NH3) (L = NH3, ammine)", "ωB97M-V": 6.5, "PBE0-D3(BJ)": 6.66, "r²SCAN-D4": 6.72, "B2GP-PLYP-D3(BJ)": 6.81, "CCSD(T)": 6.69}], "agreement": {"margin": 0.05, "all methods": {"on_each_member's_sign": {"agree": 6, "disagree": 0}, "on_each_pair's_order": {"agree": 13, "disagree": 2}}, "PBE0-D3(BJ) against ωB97M-V": {"on_each_member's_sign": {"agree": 6, "disagree": 0}, "on_each_pair's_order": {"agree": 15, "disagree": 0}, "mean_difference": 0.198, "mean_absolute_difference_as_percent_of_the_mean_size": 2.8, "mean_absolute_difference_in_changes_between_members_as_percent_of_their_mean_size": 9.9}, "r²SCAN-D4 against ωB97M-V": {"on_each_member's_sign": {"agree": 6, "disagree": 0}, "on_each_pair's_order": {"agree": 15, "disagree": 0}, "mean_difference": 0.237, "mean_absolute_difference_as_percent_of_the_mean_size": 3.3, "mean_absolute_difference_in_changes_between_members_as_percent_of_their_mean_size": 15.0}, "B2GP-PLYP-D3(BJ) against ωB97M-V": {"on_each_member's_sign": {"agree": 6, "disagree": 0}, "on_each_pair's_order": {"agree": 13, "disagree": 2}, "mean_difference": 0.245, "mean_absolute_difference_as_percent_of_the_mean_size": 4.6, "mean_absolute_difference_in_changes_between_members_as_percent_of_their_mean_size": 38.0}, "CCSD(T) against ωB97M-V": {"on_each_member's_sign": {"agree": 5, "disagree": 0}, "on_each_pair's_order": {"agree": 9, "disagree": 1}, "mean_difference": 0.186, "mean_absolute_difference_as_percent_of_the_mean_size": 3.0, "mean_absolute_difference_in_changes_between_members_as_percent_of_their_mean_size": 24.3}}}, {"quantity": "the adiabatic ionisation energy, in eV", "methods_and_checks": ["Single points in PySCF, in a triple-zeta basis with diffuse functions (quadruple zeta for CCSD(T)), on ωB97X-D3(BJ) structures, with a shared spin–orbit shift and, unless the value is vertical, zero-point energy. A member may never have been made. Each ion has the lowest form that any start reached. Other isomers weren't searched for, and may lie lower. The check that follows covers only the members that are marked as within it. On 23 measured adiabatic ionisation energies of transition metals' compounds (small oxides, carbonyls, Cp compounds and three monofluorides), ωB97M-V is off by a mean of 0.22 eV (2.9%), which passes the limit of 5% that was set beforehand, as do its trends."], "members": [{"member": "W(C6H6)(CO)2 (L = C6H6, benzene)", "ωB97M-V": 6.61, "PBE0-D3(BJ)": 6.86, "r²SCAN-D4": 6.94, "B2GP-PLYP-D3(BJ)": 7.0}, {"member": "W(CO)3 (L = CO, carbonyl)", "ωB97M-V": 7.76, "PBE0-D3(BJ)": 8.1, "r²SCAN-D4": 8.2, "B2GP-PLYP-D3(BJ)": 8.22, "CCSD(T)": 8.09}, {"member": "W(CO)2(NO) (L = NO, nitrosyl)", "note": "In the reference determinant of B2GP-PLYP-D3(BJ), W(CO)2(NO) is a mixture of spins (⟨S²⟩ is 0.92, against 0.75 for a pure doublet), which makes B2GP-PLYP-D3(BJ) less sure.", "ωB97M-V": 6.78, "PBE0-D3(BJ)": 6.98, "r²SCAN-D4": 7.08, "B2GP-PLYP-D3(BJ)": 6.65, "CCSD(T)": 6.82}, {"member": "W(CO)2(N2) (L = N2, dinitrogen)", "note": "ωB97M-V is 0.41 eV from CCSD(T) for this value, so the main value is unsure. CCSD(T) is unsure, since its triples move it by 0.64 eV for this value.", "ωB97M-V": 7.19, "PBE0-D3(BJ)": 7.7, "r²SCAN-D4": 7.93, "B2GP-PLYP-D3(BJ)": 7.9, "CCSD(T)": 7.6}, {"member": "W(CO)2(PH3) (L = PH3, phosphine)", "note": "The quartet of W(CO)2(PH3)⁺ lies too close to its doublet to be sure of its spin.", "ωB97M-V": 6.86, "PBE0-D3(BJ)": 7.12, "r²SCAN-D4": 7.19, "B2GP-PLYP-D3(BJ)": 7.26, "CCSD(T)": 7.19}, {"member": "W(CO)2(NH3) (L = NH3, ammine)", "ωB97M-V": 6.23, "PBE0-D3(BJ)": 6.43, "r²SCAN-D4": 6.55, "B2GP-PLYP-D3(BJ)": 6.59, "CCSD(T)": 6.47}], "agreement": {"margin": 0.05, "all methods": {"on_each_member's_sign": {"agree": 6, "disagree": 0}, "on_each_pair's_order": {"agree": 14, "disagree": 1}}, "PBE0-D3(BJ) against ωB97M-V": {"on_each_member's_sign": {"agree": 6, "disagree": 0}, "on_each_pair's_order": {"agree": 15, "disagree": 0}, "mean_difference": 0.293, "mean_absolute_difference_as_percent_of_the_mean_size": 4.2, "mean_absolute_difference_in_changes_between_members_as_percent_of_their_mean_size": 20.9}, "r²SCAN-D4 against ωB97M-V": {"on_each_member's_sign": {"agree": 6, "disagree": 0}, "on_each_pair's_order": {"agree": 15, "disagree": 0}, "mean_difference": 0.41, "mean_absolute_difference_as_percent_of_the_mean_size": 5.9, "mean_absolute_difference_in_changes_between_members_as_percent_of_their_mean_size": 27.0}, "B2GP-PLYP-D3(BJ) against ωB97M-V": {"on_each_member's_sign": {"agree": 6, "disagree": 0}, "on_each_pair's_order": {"agree": 14, "disagree": 1}, "mean_difference": 0.365, "mean_absolute_difference_as_percent_of_the_mean_size": 5.9, "mean_absolute_difference_in_changes_between_members_as_percent_of_their_mean_size": 47.6}, "CCSD(T) against ωB97M-V": {"on_each_member's_sign": {"agree": 5, "disagree": 0}, "on_each_pair's_order": {"agree": 10, "disagree": 0}, "mean_difference": 0.27, "mean_absolute_difference_as_percent_of_the_mean_size": 3.9, "mean_absolute_difference_in_changes_between_members_as_percent_of_their_mean_size": 23.9}}}, {"quantity": "the adiabatic electron affinity, in eV"}, {"quantity": "the peak of the total cross section for ionisation by electrons, in Å²", "methods_and_checks": ["The binary-encounter-Bethe (BEB) model, on PySCF's Hartree–Fock orbitals with its threshold moved to DFT's ionisation energy, or on G₀W₀'s levels from ωB97X-D3(BJ). Both have core potentials beyond Ne. On 1 measured peak cross section of a transition metal's compound, BEB on Hartree–Fock's levels is off by 0.30 Å² (2.0%), but that is too few to judge."], "members": [{"member": "W(C6H6)(CO)2 (L = C6H6, benzene)", "BEB on Hartree–Fock's levels": 24.4, "BEB on G₀W₀'s levels": 27.9}, {"member": "W(CO)3 (L = CO, carbonyl)", "BEB on Hartree–Fock's levels": 14.4, "BEB on G₀W₀'s levels": 16.4}, {"member": "W(CO)2(NO) (L = NO, nitrosyl)", "note": "In the reference determinant of B2GP-PLYP-D3(BJ), W(CO)2(NO) is a mixture of spins (⟨S²⟩ is 0.92, against 0.75 for a pure doublet), which makes B2GP-PLYP-D3(BJ) less sure.", "BEB on Hartree–Fock's levels": 13.3, "BEB on G₀W₀'s levels": 16.2}, {"member": "W(CO)2(N2) (L = N2, dinitrogen)", "BEB on Hartree–Fock's levels": 14.9, "BEB on G₀W₀'s levels": 17.0}, {"member": "W(CO)2(PH3) (L = PH3, phosphine)", "BEB on Hartree–Fock's levels": 17.5, "BEB on G₀W₀'s levels": 19.6}, {"member": "W(CO)2(NH3) (L = NH3, ammine)", "BEB on Hartree–Fock's levels": 15.3, "BEB on G₀W₀'s levels": 18.2}], "agreement": {"BEB on G₀W₀'s levels against BEB on Hartree–Fock's levels": {"on_each_member's_sign": {"agree": 6, "disagree": 0}, "on_each_pair's_order": {"agree": 15, "disagree": 0}, "mean_difference": 2.58, "mean_absolute_difference_as_percent_of_the_mean_size": 15.5, "mean_absolute_difference_in_changes_between_members_as_percent_of_their_mean_size": 16.4}}}, {"quantity": "the mean static electronic polarisability, in Å³", "methods_and_checks": ["ωB97M-V without its VV10 term, in PySCF, with all electrons in x2c-TZVPPall and diffuse functions. The polarisability is the electronic part alone, from the dipole in small static fields. The check that follows covers only the members that are marked as within it. On 16 measured polarisabilities (of hydrides, halides, three metallocenes and OsO4), ωB97M-V is off by a mean of 0.31 Å³ (3.6%), which passes the limit of 6% that was set beforehand, as do its trends."], "members": [{"member": "W(C6H6)(CO)2 (L = C6H6, benzene)", "ωB97M-V": 21.1}, {"member": "W(CO)3 (L = CO, carbonyl)", "ωB97M-V": 13.5}, {"member": "W(CO)2(NO) (L = NO, nitrosyl)", "note": "It has no value, since the dipole didn't change linearly with the field. In the reference determinant of B2GP-PLYP-D3(BJ), W(CO)2(NO) is a mixture of spins (⟨S²⟩ is 0.92, against 0.75 for a pure doublet), which makes B2GP-PLYP-D3(BJ) less sure."}, {"member": "W(CO)2(N2) (L = N2, dinitrogen)", "ωB97M-V": 14.4}, {"member": "W(CO)2(PH3) (L = PH3, phosphine)", "ωB97M-V": 15.8}, {"member": "W(CO)2(NH3) (L = NH3, ammine)", "ωB97M-V": 15.9}]}]}